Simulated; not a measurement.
{"formula": "Cr2VS4", "space_group": "Cm", "property": "orbital make-up of the electronic states", "method": {"name": "r²SCAN, with Löwdin's projections of the states", "program": "our DFT code", "known_error": "In our tests on 61 crystals, our DFT code and VASP agreed within 0.05 eV on a centre and 1 point on a share nine times in ten, but another choice of orbitals often changes a share by 10 to 60% of itself, and typically moves a centre by 0.1 eV, or by 0.3 for an early metal's d and 0.7 for a metal's p."}, "notes": ["Our DFT code projects the states on free atoms' orbitals, made orthogonal by Löwdin's method, and our own script averages over energy, so counts and shares are approximate.", "A shell's centre is the mean energy of the middle 80% of its filled states, over all its element's atoms, and its marks are the means around their 10% and 90% points. Its count includes its share of the bonds, so a formally empty shell has one too.", "Energies are from the valence-band top, and states are counted down to −17 eV. A shell may have gaps between its marks, so its centre is a mean and needn't be a level. Weight in a distant band can pull a mark far out, and the centre too.", "The shares of the highest filled and the lowest empty state are means over any states that are degenerate with them. Those within 0.3 eV can differ, since a flatter band nearby can outweigh that state.", "The rest of the states lies in shells that aren't named, such as most elements' outer s, or in no orbital, as between the atoms. Most metals' empty p shells aren't projected on, so their neighbours' counts and shares take in part of that weight.", "The remaining notes are on the crystal's structure and ground state.", "r²SCAN can choose the wrong magnetic order, or give one to a crystal that really has none."], "caution": "The crystal's structure or ground state is in some doubt; see the notes after the results.", "values": {"filled_shells": {"Cr 3d": {"electrons_per_atom": 4.8, "centre_eV": -2.98, "lower_mark_eV": -6.2, "upper_mark_eV": -1.2}, "V 3d": {"electrons_per_atom": 3.8, "centre_eV": -1.58, "lower_mark_eV": -5.5, "upper_mark_eV": -0.2}, "S 3p": {"electrons_per_atom": 4.7, "centre_eV": -4.01, "lower_mark_eV": -6.0, "upper_mark_eV": -1.8}}, "shares_within_0.3_eV_of_the_valence_band_top_percent": {"V 3d": 67, "S 3p": 16, "Cr 3d": 14, "the rest": 3}, "shares_within_0.3_eV_of_the_conduction_band_bottom_percent": {"Cr 3d": 58, "S 3p": 20, "V 3d": 14, "the rest": 8}, "shares_of_the_highest_filled_state_percent": {"V 3d": 57, "S 3p": 23, "Cr 3d": 17, "the rest": 3}, "shares_of_the_lowest_empty_state_percent": {"Cr 3d": 58, "V 3d": 17, "S 3p": 16, "the rest": 10}}, "structure": {"cell": {"a": 12.637, "b": 3.417, "c": 6.069, "beta": 117.85}, "sites": [["Cr", "2a", 0, 0, 0], ["Cr", "2a", 0.2648, 0, 0.2825], ["V", "2a", 0.5204, 0, 0.5614], ["S", "2a", 0.1377, 0, 0.8425], ["S", "2a", 0.3807, 0, 0.7339], ["S", "2a", 0.6302, 0, 0.3092], ["S", "2a", 0.8897, 0, 0.2449]], "relaxed_in": "r²SCAN", "starting_structure": "a calculated one from the Materials Project"}, "ground_state": {"method": "r²SCAN", "program": "our DFT code", "energy_above_hull_meV_per_atom": 45, "magnetic_order": "antiferromagnetic"}, "notes_on_the_results": {"notes": ["The remaining notes are on the crystal's structure and ground state.", "The crystal lies 45 meV per atom above another structure of this formula, one from the Materials Project in space group C2/m.", "In its magnetic order, a distortion strains the crystal by up to 0.4% and shifts atoms by up to 0.07 Å, which is averaged out in the structure that is given.", "Without a U, the gap in r²SCAN of a compound with moments on an open d shell can be several times too narrow."]}, "run_times": {"this_property": ["Our DFT code, r²SCAN single point with density of states (14 atoms, 180 k-points, 990-point k-mesh for the density of states, spin-polarised): 2.1 min on 16 vCPUs (AMD EPYC)."]}}